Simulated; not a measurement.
{"formula": "Li2NiO3", "space_group": "C2/m", "property": "Bader charges", "method": {"name": "r²SCAN+U (U = 2.4 eV on Ni), with Bader's analysis of the density", "program": "our DFT code", "known_error": "In our tests on over 100 crystals, our DFT code's and VASP's mean charges of an element differed by 0.01 e in the median, and by about 0.3 e at most, in perchlorates, where our DFT code's match a calculation with all the electrons."}, "notes": ["A Bader charge is not an oxidation state: in a salt it's usually smaller, and in an alloy it also counts how the atoms share the space.", "Our own script averages the atoms' charges, and gives any maximum of the density on a bond between two like atoms of a non-metal or metalloid to those atoms.", "The remaining notes are on the crystal's structure and ground state.", "In a compound of low-spin Fe, Co or Ni without moments, the gap in r²SCAN+U can be too wide as well as too narrow."], "structure": {"cell": {"a": 4.838, "b": 8.369, "c": 4.943, "beta": 109.28}, "sites": [["Li", "2a", 0, 0, 0], ["Li", "2d", 0, 0.5, 0.5], ["Li", "4g", 0, 0.3374, 0], ["Ni", "4h", 0, 0.1669, 0.5], ["O", "4i", 0.2185, 0, 0.725], ["O", "8j", 0.2469, 0.1787, 0.2781]], "relaxed_in": "r²SCAN+U (U = 2.4 eV on Ni)", "starting_structure": "a calculated one from the Materials Project"}, "values": {"mean_charges_e": {"Li": 0.9, "Ni": 1.54, "O": -1.11}, "mean_basin_volumes_Å3": {"Li": 2.7, "Ni": 6.5, "O": 11.7}}, "ground_state": {"method": "r²SCAN+U", "program": "our DFT code", "energy_above_hull_meV_per_atom": 0, "magnetic_order": "none"}, "run_times": {"this_property": ["Our DFT code, r²SCAN+U single point with Bader charges (12 atoms, 448 k-points): 30 s on 4 vCPUs (AMD EPYC)."]}}